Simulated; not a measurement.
{"formula": "Ru3Ir5", "space_group": "Pmm2", "property": "relaxed structure and formation energy", "method": {"name": "r²SCAN", "program": "dft", "known_error": "On alloys and other crystals with few anions or none in our tests, it missed measured formation enthalpies by 0.05 eV per atom and volumes by 1.5% on average. Its competing phases and elements may have used any of our builds. Put on one zero, their energies agreed within 0.13 meV per atom in nine of ten, but about one magnetic run in fifty ended in another state."}, "notes": ["A learned potential took the relaxation's first steps, and DFT finished it. No distortion of lower symmetry was looked for, except any that an order of spins or orbitals brings, so the crystal may be unstable against one.", "The values with spin–orbit coupling rest on a further run, with no atom moved. All the others leave it out.", "The hull is built from a list of measured and predicted phases of these elements, in the same method. Most of those were relaxed by a learned potential and then loosely by DFT, which in a few left the potential's cell as it was.", "In our tests the cohesive energies of 22 transition metals missed by 0.4 eV per atom on average, and a compound carries its elements' errors in proportion.", "The states at the Fermi level are averaged over about 0.1 eV.", "A label such as Ru1 counts that element's sites, in the structure's order.", "The formation energy is relative to hcp Ru and fcc Ir."], "caution": "Some of these results are doubtful; see the notes after them.", "values": {"formation_energy_eV_per_atom": 0.0, "energy_above_hull_meV_per_atom": 47, "cohesive_energy_eV_per_atom": 6.81, "band_gap_eV": 0.0, "states_at_fermi_level_per_eV_per_atom": 0.93, "unenhanced_sommerfeld_coefficient_mJ_per_K2_per_mol_of_atoms": 2.18, "density_g_per_cm3": 18.8, "volume_Å3_per_atom": 13.96, "magnetic_order": "none", "formation_energy_with_spin_orbit_eV_per_atom": -0.003, "band_gap_with_spin_orbit_eV": 0.0, "states_at_fermi_level_with_spin_orbit_per_eV_per_atom": 0.93, "dimensions_of_bonding": 3, "is_polar": true, "nearest_neighbours_Å": {"Ru–Ru": 2.65, "Ru–Ir": 2.67, "Ir–Ir": 2.68}, "neighbours": {"Ru1": "6 Ru (2 at 2.65, 2 at 2.67 and 2 at 2.72 Å) and 6 Ir (4 at 2.68 and 2 at 2.74 Å) [anticuboctahedron]", "Ru2 and Ru3": "8 Ru at 2.65 to 2.72 Å and 4 Ir at 2.67 to 2.73 Å [anticuboctahedron]", "Ir1 and Ir3": "10 Ir at 2.68 to 2.77 Å and 2 Ru at 2.73 to 2.74 Å [anticuboctahedron]", "Ir2": "12 Ir at 2.68 to 2.77 Å [anticuboctahedron]", "Ir4": "4 Ru (2 at 2.67 and 2 at 2.70 Å) and 8 Ir (4 at 2.68, 2 at 2.72 and 2 at 2.77 Å) [anticuboctahedron]", "Ir5": "6 Ru (4 at 2.68 and 2 at 2.69 Å) and 6 Ir (2 at 2.69, 2 at 2.72 and 2 at 2.76 Å) [anticuboctahedron]"}, "lowest_mixture_of_other_formulas": [{"formula": "RuIr", "space_group": "Pmma", "share_of_atoms": 0.625, "formation_energy_eV_per_atom": -0.052, "structure_is_from": "our own calculations"}, {"formula": "RuIr5", "space_group": "Cmmm", "share_of_atoms": 0.375, "formation_energy_eV_per_atom": -0.038, "structure_is_from": "Alexandria"}], "energy_above_that_mixture_meV_per_atom": 47}, "structure": {"cell": {"a": 2.724, "b": 4.332, "c": 9.463}, "sites": [["Ru", "1a", 0, 0, 0], ["Ru", "1b", 0, 0.5, 0.1614], ["Ru", "1c", 0.5, 0, 0.2431], ["Ir", "1a", 0, 0, 0.4931], ["Ir", "1b", 0, 0.5, 0.6626], ["Ir", "1c", 0.5, 0, 0.7484], ["Ir", "1d", 0.5, 0.5, 0.4078], ["Ir", "1d", 0.5, 0.5, 0.9166]], "relaxed_in": "r²SCAN", "before_relaxation": {"source": "a calculated one from the Alexandria database", "space_group": "Pmm2", "cell": {"a": 2.748, "b": 4.365, "c": 9.543}, "sites": [["Ru", "1a", 0, 0, 0], ["Ru", "1b", 0, 0.5, 0.1622], ["Ru", "1c", 0.5, 0, 0.2443], ["Ir", "1a", 0, 0, 0.4941], ["Ir", "1b", 0, 0.5, 0.6633], ["Ir", "1c", 0.5, 0, 0.749], ["Ir", "1d", 0.5, 0.5, 0.4089], ["Ir", "1d", 0.5, 0.5, 0.9167]]}}, "notes_on_the_results": {"notes": ["Another structure of this formula, one from Alexandria in space group I-4m2, lies 36 meV per atom below the crystal. That structure has a formation energy of −0.036 eV per atom and 13.9 Å³ per atom, and is listed with 8 atoms in its primitive cell. On its own mesh of k-points, that structure's gap is zero in r²SCAN.", "No lower state came from starting with parallel or opposed spins."]}, "run_times": {"relaxation_and_ground_state": ["The learned potential PET-MAD, first guess at the structure, which DFT may not use (8 atoms): 9 s on 4 vCPUs (AMD EPYC).", "r²SCAN single point, 24 runs (8 atoms): from 14 s (294 k-points, light settings) to 38 s (792 k-points) on 4 vCPUs (Intel Xeon), summing to 12 min.", "r²SCAN relaxation, 2 runs (8 atoms): 9 s (360 k-points, 5 steps) and 17 s (792 k-points, 4 steps) on 16 vCPUs (Intel Xeon).", "r²SCAN single point with band energies (8 atoms, 396 k-points, bands at 336 k-points): 8 s on 16 vCPUs (AMD EPYC).", "r²SCAN single point with density of states (8 atoms, 231 k-points, 1,848-point k-mesh for the density of states): 12 s on 16 vCPUs (Intel Xeon).", "r²SCAN+SOC single point with density of states (8 atoms, 231 k-points, 1,848-point k-mesh for the density of states): 26 s on 16 vCPUs (AMD EPYC).", "Together these used 70 vCPU-minutes."]}}